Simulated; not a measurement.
{"formula": "Li5CrCl8", "space_group": "Cmmm", "property": "effective masses", "method": {"name": "r²SCAN+U without spin–orbit coupling or phonons, as the bare bands' conductivity masses, averaged over each edge's carriers at 300 K", "program": "The DFT code and BoltzTraP2 26.3.1"}, "notes": ["A carrier's mass is the harmonic mean over directions.", "The distance to the next band is the least at one k-point, among the states within 0.1 eV of the edge.", "A density-of-states mass is that of one band with both spins which would hold as many carriers.", "The moments are held in their order, which a real crystal may have lost at 300 K. Another order, even of nearly the same energy, can halve or double a heavy mass.", "Values are capped at 50 mₑ. A heavier mass is only rough, and the interpolation's noise can make it far too light.", "These masses can depend strongly on the U, and with the same U two codes differed by a quarter in one of our tests. Real carriers in such a crystal may hop as small polarons, which are left out.", "Coordinates of k are in the reciprocal axes of the conventional cell.", "The remaining notes are on the crystal's structure and ground state.", "In our tests on five chlorides and bromides, the gap in r²SCAN with a U was up to 1.5 eV too narrow.", "r²SCAN+U can choose the wrong magnetic order, or give one to a crystal that really has none."], "caution": "Some of these results are doubtful; see the notes after them.", "values": {"electron_mass_mₑ": 4.7, "electron_masses_by_direction_mₑ": {"along c": 2.9, "along a": 3.5, "along b": "over 50"}, "electron_density_of_states_mass_mₑ": 5.3, "effective_density_of_conduction_states_at_300_K_per_cm3": 3.1e+20, "conduction_bottom_at": "zone-boundary point k = (0.5, 0.5, 0.5)", "distance_to_the_next_conduction_band_of_its_spin_eV": 0.02, "distance_to_the_conduction_bottom_of_the_other_spin_eV": 1.29, "hole_mass_mₑ": 5.4, "hole_masses_by_direction_mₑ": {"along a": 4.0, "along c": 5.2, "along b": 8.6}, "hole_density_of_states_mass_mₑ": 4.0, "effective_density_of_valence_states_at_300_K_per_cm3": 2e+20, "valence_top_at": "zone-boundary point k = (0.5, 0.5, 0)", "distance_to_the_next_valence_band_of_its_spin_eV": 0.07, "distance_to_the_valence_top_of_the_other_spin_eV": 0.21}, "structure": {"cell": {"a": 7.239, "b": 10.158, "c": 7.229}, "sites": [["Li", "2a", 0, 0, 0], ["Li", "8m", 0.25, 0.25, 0.233], ["Cr", "2d", 0, 0, 0.5], ["Cl", "4i", 0, 0.2482, 0], ["Cl", "4j", 0, 0.233, 0.5], ["Cl", "8o", 0.2303, 0, 0.2683]], "relaxed_in": "r²SCAN+U (U = 1 eV on Cr)", "starting_structure": "a calculated one from the Materials Project"}, "ground_state": {"method": "r²SCAN+U", "program": "dft", "energy_above_hull_meV_per_atom": 0, "magnetic_order": "ferromagnetic", "kind_of_order_is_decided_in_this_method": false}, "notes_on_the_results": {"notes": ["Electrons, whose edge lies at the zone-boundary point k = (0.5, 0.5, 0.5): 2.92 mₑ along c, 3.50 along a and 94 along b, with a harmonic mean of 4.70. Their density-of-states mass, that of one band with both spins which would hold as many carriers as all their valleys do, is 5.30 mₑ. At the edge's own wavevector, the next band of its spin lies 0.16 eV higher. Among the states within 0.1 eV of the edge, that vertical distance falls to about 0.02 eV. The other spin's edge lies about 1.29 eV higher.", "The remaining notes are on the crystal's structure and ground state.", "The magnetic order is undecided, since the lowest states are too close to rank with confidence.", "The gap depends on the order: in r²SCAN+U and on the same k-points, another state, with opposed spins and no net moment, has a gap that is 0.07 eV wider."], "on_the_method": {"known_error": "We have no test on magnets or on bands as narrow as its electrons' and holes', whose masses depend strongly on the functional and the U, and whose real carriers often hop as small polarons."}}, "run_times": {"this_property": ["r²SCAN+U single point with band energies, 5 runs (14 atoms, 144 k-points, spin-polarised): from 8 s (bands at 42 k-points) to 30 s (bands at 320 k-points) on 16 vCPUs (AMD EPYC), summing to 92 s.", "BoltzTraP2, band interpolation and Boltzmann transport (14 atoms, 13 bands, 509 irreducible k-points): 6 s on 4 vCPUs (Intel Xeon).", "Together these used 25 vCPU-minutes."]}}